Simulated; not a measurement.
{"formula": "La2ZrO5", "space_group": "Pnma", "property": "electronic permittivity and Born charges", "method": {"name": "HSE06 perturbation theory, with the ions held, on the structure from r²SCAN", "program": "dft", "known_error": "In our tests of HSE06 on 19 crystals without moments, the electronic permittivity was typically 2% from the measured one, and at worst 35% too low."}, "notes": ["Those differ slightly, which adds to the error of any difference between the runs, and can by itself fail a check.", "The indices and the reflectance, at normal incidence, hold well below the gap and above the vibrations, and the polarisability is by Clausius and Mossotti's relation. A single permittivity is a mean over directions, and the single index and the reflectance follow from the mean electronic permittivity. The principal indices are listed lowest first, and the birefringence is their spread.", "Tensors have x along a and y in the plane of a and b, and a Born tensor is that of the atom at its site's listed position, with a row for each direction of the field. An element's sites are numbered in the structure's order.", "The structure's stability wasn't tested in HSE06.", "The remaining notes are on the crystal's structure and ground state.", "The gap in r²SCAN is typically 20 to 30% too narrow, by our tests."], "caution": "Some of these results are doubtful; see the notes after them.", "structure": {"cell": {"a": 7.765, "b": 3.907, "c": 16.525}, "sites": [["La", "4c", 0.1159, 0.25, 0.0832], ["La", "4c", 0.1322, 0.25, 0.7433], ["Zr", "4c", 0.1236, 0.25, 0.4289], ["O", "4c", 0.2882, 0.25, 0.3323], ["O", "4c", 0.3516, 0.25, 0.4986], ["O", "4c", 0.3922, 0.25, 0.6738], ["O", "4c", 0.4059, 0.25, 0.9671], ["O", "4c", 0.413, 0.25, 0.1518]], "relaxed_in": "r²SCAN", "starting_structure": "a calculated one from the Alexandria database"}, "values": {"electronic_permittivity": 3.98, "refractive_index": 2.0, "principal_refractive_indices": [1.987, 1.991, 2.008], "birefringence": 0.021, "reflectance_below_the_gap": 0.11, "electronic_polarisability_Å3_per_formula_unit": 14.9, "electronic_permittivity_tensor": [[3.97, 0, 0], [0, 4.03, 0], [0, 0, 3.95]], "born_charges_e": [{"site": "La1", "mean": 4.06, "tensor": [[3.82, 0, 0.25], [0, 4.42, 0], [0.19, 0, 3.95]]}, {"site": "La2", "mean": 4.16, "tensor": [[4.04, 0, -0.64], [0, 4.17, 0], [-0.7, 0, 4.28]]}, {"site": "Zr", "mean": 5.12, "tensor": [[5.44, 0, 0.22], [0, 5.05, 0], [0.2, 0, 4.89]]}, {"site": "O1", "mean": -2.55, "tensor": [[-2.43, 0, 0.92], [0, -2.2, 0], [0.88, 0, -3.02]]}, {"site": "O2", "mean": -2.7, "tensor": [[-2.94, 0, -0.35], [0, -2.56, 0], [-0.53, 0, -2.61]]}, {"site": "O3", "mean": -2.77, "tensor": [[-3.12, 0, -0.16], [0, -2.41, 0], [-0.04, 0, -2.78]]}, {"site": "O4", "mean": -2.64, "tensor": [[-1.82, 0, -0.3], [0, -4.14, 0], [-0.31, 0, -1.95]]}, {"site": "O5", "mean": -2.69, "tensor": [[-2.99, 0, 0.75], [0, -2.32, 0], [0.61, 0, -2.76]]}]}, "ground_state": {"method": "r²SCAN", "program": "dft", "energy_above_hull_meV_per_atom": 20, "magnetic_order": "none"}, "notes_on_the_results": {"notes": ["The field's k-mesh was a little too coarse. So HSE06's response is corrected by two thirds of the change that r²SCAN shows from that mesh to a converged one, since HSE06's electronic permittivity changed by about that share in our tests. Uncorrected, the mean electronic permittivity is 3.96."]}, "run_times": {"this_property": ["HSE06 single point (32 atoms, 6 k-points): 27 s on 16 vCPUs (AMD EPYC).", "HSE06 DFPT permittivity and Born charges with their ground state (32 atoms, 6 k-points): 21 min on 16 vCPUs (AMD EPYC).", "r²SCAN DFPT permittivity and Born charges with their ground state (32 atoms, 6 k-points): 78 s on 16 vCPUs (AMD EPYC).", "r²SCAN DFPT permittivity and Born charges with their ground state (32 atoms, 16 k-points, further k-points of its own for the field's response): 36 s on 16 vCPUs (AMD EPYC).", "Together these used 6.2 vCPU-hours."]}}